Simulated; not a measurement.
{"formula": "La3YTe6", "space_group": "P2_1/c", "property": "orbital make-up of the electronic states", "method": {"name": "r²SCAN+rVV10, with Löwdin's projections of the states", "program": "our DFT code", "known_error": "In our tests on 61 crystals, our DFT code and VASP agreed within 0.05 eV on a centre and 1 point on a share nine times in ten, but another choice of orbitals often changes a share by 10 to 60% of itself, and typically moves a centre by 0.1 eV, or by 0.3 for an early metal's d and 0.7 for a metal's p."}, "notes": ["Our DFT code projects the states on free atoms' orbitals, made orthogonal by Löwdin's method, and our own script averages over energy, so counts and shares are approximate.", "A shell's centre is the mean energy of the middle 80% of its filled states, over all its element's atoms, and its marks are the means around their 10% and 90% points. Its count includes its share of the bonds, so a formally empty shell has one too.", "Energies are from the valence-band top, and states are counted down to −12 eV, or −17 for La 5d, Y 4d, Te 5s and Te 5p. A shell may have gaps between its marks, so its centre is a mean and needn't be a level. Weight in a distant band can pull a mark far out, and the centre too.", "The shares of the highest filled and the lowest empty state are means over any states that are degenerate with them. Those within 0.3 eV can differ, since a flatter band nearby can outweigh that state.", "The rest of the states lies in shells that aren't named, such as most elements' outer s, or in no orbital, as between the atoms. Most metals' empty p shells aren't projected on, so their neighbours' counts and shares take in part of that weight.", "The d shells of La and Y are wide enough to take in part of the neighbours' states, so their weight in the filled states can be too high.", "The f shell of La is empty in the free atom, so its count is mixed in from other states, and its weight in the filled states depends much on the projection.", "r²SCAN puts the empty f levels of La too low, so their share of the lowest empty states can be too high.", "These states are calculated without spin–orbit coupling, which would split Te 5p.", "The remaining notes are on the crystal's structure and ground state.", "The gap in r²SCAN+rVV10 is typically 20 to 30% too narrow, by our tests.", "With spin–orbit coupling a gap in r²SCAN+rVV10 is usually too narrow, so it needn't be nearer the real one than the gap without."], "caution": "The crystal's structure or ground state is in some doubt; see the notes after the results.", "structure": {"cell": {"a": 7.491, "b": 8.429, "c": 13.425, "beta": 122.39}, "sites": [["La", "2a", 0, 0, 0], ["La", "4e", 0.3047, 0.1149, 0.7552], ["Y", "2d", 0.5, 0, 0.5], ["Te", "4e", 0.0963, 0.0545, 0.2582], ["Te", "4e", 0.2446, 0.6731, 0.0783], ["Te", "4e", 0.4195, 0.1821, 0.075]], "relaxed_in": "r²SCAN+rVV10", "starting_structure": "a calculated one from the Alexandria database"}, "values": {"filled_shells": {"La 5d": {"electrons_per_atom": 1.8, "centre_eV": null, "lower_mark_eV": null, "upper_mark_eV": -1.0}, "La 4f": {"electrons_per_atom": 0.2, "centre_eV": -1.29, "lower_mark_eV": -3.6, "upper_mark_eV": -0.5}, "Y 4d": {"electrons_per_atom": 1.9, "centre_eV": null, "lower_mark_eV": null, "upper_mark_eV": -1.1}, "Te 5s": {"electrons_per_atom": 1.7, "centre_eV": -10.31, "lower_mark_eV": -10.7, "upper_mark_eV": -10.1}, "Te 5p": {"electrons_per_atom": 4.6, "centre_eV": -1.92, "lower_mark_eV": -3.2, "upper_mark_eV": -0.7}}, "shares_within_0.3_eV_of_the_valence_band_top_percent": {"Te 5p": 85, "La 4f": 6, "La 5d": 5, "Y 4d": 2, "the rest": 2}, "shares_within_0.3_eV_of_the_conduction_band_bottom_percent": {"La 5d": 50, "La 4f": 20, "Y 4d": 18, "Te 5p": 6, "Te 5s": 1, "the rest": 5}, "shares_of_the_highest_filled_state_percent": {"Te 5p": 88, "La 4f": 5, "La 5d": 5, "the rest": 2}, "shares_of_the_lowest_empty_state_percent": {"La 5d": 63, "Y 4d": 20, "Te 5p": 6, "La 4f": 5, "the rest": 6}}, "ground_state": {"method": "r²SCAN+rVV10", "program": "our DFT code", "energy_above_hull_meV_per_atom": 70, "magnetic_order": "none"}, "notes_on_the_results": {"notes": ["Part of La 5d lies far down, among the s bands, which pull its lower mark down to −8.6 eV, and can pull its centre too, which comes out at −2.60 eV, so neither is given as a value.", "Part of Y 4d lies far down, among the s bands, which pull its lower mark down to −8.9 eV, and can pull its centre too, which comes out at −2.71 eV, so neither is given as a value.", "The remaining notes are on the crystal's structure and ground state.", "The crystal lies 70 meV per atom above another structure of this formula, one built by analogy with a form of La₃LuSe₆, in space group Pnnm.", "The ground state's band edges weren't searched for again with spin–orbit coupling, so its gap with that may be too wide."]}, "run_times": {"this_property": ["Our DFT code, r²SCAN+rVV10 single point with density of states (20 atoms, 36 k-points, 280-point k-mesh for the density of states): 70 s on 16 vCPUs (AMD EPYC)."]}}